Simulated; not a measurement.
{"formula": "Y3GaS6", "space_group": "Cmc2_1", "property": "point defect", "of": {"defect": "S on Ga's site"}, "method": {"name": "HSE06 supercell at one k-point, with the atoms held where r²SCAN left them after a search in PBEsol, and corrected for its size", "program": "VASP 6.6.1, with our DFT code for the band gap and the permittivities, and pydefect 0.10.1 for the correction", "known_error": "This sort of defect wasn't checked systematically, but donors' levels deeper than 0.1 eV were 0.3 eV from measured ones on average, and anion vacancies' 0.5 eV; it binds localised holes less deeply than our study in r²SCAN, by up to 2 eV in the widest gaps."}, "notes": ["Charges from +3 to −3 were calculated, in a supercell of 60 atoms whose images lie 10.7 Å apart. There, at one mean-value k-point, away from Γ, VASP relaxed 28 defect structures with PBEsol, and then, with r²SCAN, the best at each charge that the defect held. A relaxation stops, often at its first step in the second functional, once it is predicted to gain under 4 meV more in the first or 8 meV in the second, and that gain is counted. One that runs out of steps may have up to 50 meV left. The size correction (after Kumagai and Oba) uses a static permittivity of 12.3 to 13.3 by axis.", "Only the nearest neighbours are listed, so longer bonds may be left out.", "The remaining notes are on the crystal's structure and ground state.", "The gap in r²SCAN is typically 20 to 30% too narrow, by our tests."], "caution": "Some of these results are doubtful; see the notes after them.", "structure": {"cell": {"a": 10.694, "b": 13.287, "c": 6.451}, "sites": [["Y", "4a", 0, 0.0984, 0], ["Y", "8b", 0.185, 0.4002, 0.0875], ["Ga", "4a", 0, 0.2996, 0.6251], ["S", "4a", 0, 0.2832, 0.2758], ["S", "4a", 0, 0.459, 0.7691], ["S", "8b", 0.1626, 0.03, 0.2928], ["S", "8b", 0.1647, 0.2331, 0.8025]], "relaxed_in": "r²SCAN", "starting_structure": "a calculated one from the Materials Project"}, "values": {"host_band_gap_eV": 3.1, "stable_charges": [3, 2, 1, -1, -3], "further_charges_may_be_stable": true, "transition_levels": [{"charges": "+3/+2", "above_valence_band_eV": 0.13, "below_conduction_band_eV": 2.97}, {"charges": "+2/+1", "above_valence_band_eV": 0.18, "below_conduction_band_eV": 2.92}, {"charges": "+1/-1", "above_valence_band_eV": 0.96, "below_conduction_band_eV": 2.14}, {"charges": "-1/-3", "above_valence_band_eV": 2.01, "below_conduction_band_eV": 1.08}]}, "ground_state": {"method": "r²SCAN", "program": "our DFT code", "energy_above_hull_meV_per_atom": 0, "magnetic_order": "none"}, "notes_on_the_results": {"notes": ["VASP then ran HSE06 on eight of the defect's structures and on the perfect cell, with the atoms held. Those are the states that were stable in r²SCAN or might become so, and the hybrid hasn't tested any other charge. The valence-band top is the perfect cell's highest level, moved by r²SCAN's step from its k-point to the true top, and the gap of 3.1 eV is HSE06's by our DFT code.", "As the Fermi level rises through the gap, the defect's charge goes from +3 to +2, then +1, then −1, then −3. (+3/+2) lies 0.13 eV above the valence-band top and 2.97 eV below the conduction-band bottom. (+2/+1) lies 0.18 eV above the valence-band top and 2.92 eV below the conduction-band bottom. (+1/−1) lies 0.96 eV above the valence-band top and 2.14 eV below the conduction-band bottom. It takes more than one electron at once, but there the charge 0 lies 0.02 eV higher, so near that a negative U isn't shown. (−1/−3) lies 2.01 eV above the valence-band top and 1.08 eV below the conduction-band bottom. It takes more than one electron at once (negative U), and there the charge −2 lies 0.36 eV higher.", "Counting from the valence-band top, the study from r²SCAN's energies, in the same gap, has (+3/+2) at 0.02 eV; (+2/+1) at 0.27 eV; (+1/0) unsettled at 0.78 eV; (0/−1) at 1.06 eV; (−1/−3) at 1.98 eV. That study's energy at a charge of 0 isn't plain r²SCAN's, whose self-interaction tends to spread a carrier. The trapped hole's energy is taken from its orbital, as calculated in the same structure without that carrier.", "At a charge of +3, it has 4 S at 1.96 to 2.11 Å, where Ga had 4 S at 2.26 to 2.31 Å. At a charge of +2, with one unpaired electron and 57% of the atoms' spin on one S, it has 3 S at 2.06 Å, where Ga had 4 S at 2.26 to 2.31 Å (of which 1 S is now 2.67 Å away). At a charge of +1, it has 3 S at 2.07 to 2.15 Å, where Ga had 4 S at 2.26 to 2.31 Å (of which 1 S is now 2.92 Å away), and lies 0.3 Å off the site. At a charge of −1, it has 2 S at 2.09 Å, where Ga had 4 S at 2.26 to 2.31 Å (of which 2 S are now 2.92 to 3.41 Å away), and lies 1.1 Å off the site. At a charge of −3, it has 1 S at 2.07 Å, where Ga had 4 S at 2.26 to 2.31 Å (of which 3 S are now 3.02 to 3.64 Å away), and lies 1.5 Å off the site, and one S atom has moved 0.8 Å away from the defect's site.", "With self-interaction taken out, the study in r²SCAN traps a hole 1.06 eV from the valence-band top, at a charge of 0. Methods can differ by half an eV or more on such a carrier, even on one structure.", "That near the valence-band top, and at so high a charge, (+3/+2) and (+2/+1) may not lie in the gap at all, given the error of the correction for the cell's size.", "The charge +2 is stable by only 0.02 eV, which is within this method's error, so it may not be stable at all. In the study in r²SCAN, the last hole at a charge of +3 and +2 is bound hardly more deeply, if at all, than one that traps itself in the perfect crystal, which gains perhaps 0.28 eV with its self-interaction avoided. So it may belong or pass to the host, and those charges may not be stable. HSE06 often makes so wide a gap too narrow, by a few tenths of an eV or, in the widest, by over 2 eV, so levels may lie further from one edge or both than is given, and one just inside the true gap may be missed."]}, "run_times": {"this_property": ["Our DFT code, r²SCAN single point (20 atoms, 24 k-points): 18 s on 4 vCPUs (AMD EPYC).", "Our DFT code, HSE06 single point with band energies (20 atoms, 36 k-points, bands at 3 k-points): 2.4 min on 32 vCPUs (AMD EPYC).", "Our DFT code, r²SCAN single point with band energies (20 atoms, 54 k-points, bands at 4 k-points): 39 s on 4 vCPUs (AMD EPYC).", "Our DFT code, r²SCAN DFPT Γ-point phonons, permittivity and Born charges with their ground state (20 atoms, 48 k-points, further k-points of its own for the field's response): 91 s on 16 vCPUs (AMD EPYC).", "pydefect, finite-size charge corrections, 45 runs: 2 to 4 s each on 4 vCPUs (AMD EPYC), summing to 1.8 min.", "Its runs, timed or not, include those on the perfect crystal, and the semilocal search for the defect's structures."]}}